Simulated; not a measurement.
{"formula": "C12H30CdI10N6O6", "space_group": "P-1", "property": "electric field gradients and quadrupole couplings", "method": {"name": "r²SCAN+rVV10", "program": "dft", "known_error": "In our tests on 74 crystals, 83 quadrupole couplings of various elements lay typically 10% from the measured ones, and within 25% four times in five, though small ones can be far off."}, "notes": ["The gradients are for atoms at rest. Vzz is the tensor's principal value of largest size. A coupling is the size of eQVzz/h, for the isotope's tabulated quadrupole moment Q (Stone, IAEA, INDC(NDS)-0833, 2021). A site's number counts its element's sites in the structure's order.", "Spin–orbit coupling is left out, which can move the gradients at and beside I. In our tests it moved some heavy elements' by next to nothing, and Bi's in Bi₂Se₃ by over half.", "Our tests had no ²H, and no ¹⁴N in a molecule. Where water or a CH₃, NH₃ or NH₄ group turns, a measured coupling is an average, and can be far smaller.", "The remaining notes are on the crystal's structure and ground state.", "With spin–orbit coupling a gap in r²SCAN+rVV10 is usually too narrow, so it needn't be nearer the real one than the gap without."], "caution": "Some of these results are doubtful; see the notes after them.", "values": {"sites": {"N1": {"Vzz_1e21_V_per_m2": -5.76, "asymmetry": 0.34, "isotope": "14N", "quadrupole_coupling_size_MHz": 2.84, "highest_NQR_line_MHz": 2.37}, "N2": {"Vzz_1e21_V_per_m2": -6.39, "asymmetry": 0.22, "isotope": "14N", "quadrupole_coupling_size_MHz": 3.16, "highest_NQR_line_MHz": 2.54}, "N3": {"Vzz_1e21_V_per_m2": -5.76, "asymmetry": 0.3, "isotope": "14N", "quadrupole_coupling_size_MHz": 2.85, "highest_NQR_line_MHz": 2.35}, "H1": {"Vzz_1e21_V_per_m2": 3.62, "asymmetry": 0.16, "isotope": "2H", "quadrupole_coupling_size_MHz": 0.25, "highest_NQR_line_MHz": 0.198}, "H2": {"Vzz_1e21_V_per_m2": 2.77, "asymmetry": 0.06, "isotope": "2H", "quadrupole_coupling_size_MHz": 0.192, "highest_NQR_line_MHz": 0.147}, "H3": {"Vzz_1e21_V_per_m2": 2.74, "asymmetry": 0.04, "isotope": "2H", "quadrupole_coupling_size_MHz": 0.19, "highest_NQR_line_MHz": 0.144}, "H4": {"Vzz_1e21_V_per_m2": 3.02, "asymmetry": 0.18, "isotope": "2H", "quadrupole_coupling_size_MHz": 0.209, "highest_NQR_line_MHz": 0.166}, "H5": {"Vzz_1e21_V_per_m2": 2.78, "asymmetry": 0.04, "isotope": "2H", "quadrupole_coupling_size_MHz": 0.192, "highest_NQR_line_MHz": 0.146}, "H6": {"Vzz_1e21_V_per_m2": 3.33, "asymmetry": 0.16, "isotope": "2H", "quadrupole_coupling_size_MHz": 0.23, "highest_NQR_line_MHz": 0.182}, "H7": {"Vzz_1e21_V_per_m2": 2.78, "asymmetry": 0.05, "isotope": "2H", "quadrupole_coupling_size_MHz": 0.192, "highest_NQR_line_MHz": 0.147}, "H8": {"Vzz_1e21_V_per_m2": 3.61, "asymmetry": 0.16, "isotope": "2H", "quadrupole_coupling_size_MHz": 0.25, "highest_NQR_line_MHz": 0.197}, "H9": {"Vzz_1e21_V_per_m2": 2.71, "asymmetry": 0.03, "isotope": "2H", "quadrupole_coupling_size_MHz": 0.187, "highest_NQR_line_MHz": 0.142}, "H10": {"Vzz_1e21_V_per_m2": 2.78, "asymmetry": 0.04, "isotope": "2H", "quadrupole_coupling_size_MHz": 0.192, "highest_NQR_line_MHz": 0.146}, "H11": {"Vzz_1e21_V_per_m2": 2.81, "asymmetry": 0.03, "isotope": "2H", "quadrupole_coupling_size_MHz": 0.194, "highest_NQR_line_MHz": 0.148}, "H12": {"Vzz_1e21_V_per_m2": 3.15, "asymmetry": 0.17, "isotope": "2H", "quadrupole_coupling_size_MHz": 0.217, "highest_NQR_line_MHz": 0.172}, "H13": {"Vzz_1e21_V_per_m2": 2.75, "asymmetry": 0.03, "isotope": "2H", "quadrupole_coupling_size_MHz": 0.19, "highest_NQR_line_MHz": 0.144}, "H14": {"Vzz_1e21_V_per_m2": 3.32, "asymmetry": 0.15, "isotope": "2H", "quadrupole_coupling_size_MHz": 0.229, "highest_NQR_line_MHz": 0.181}, "H15": {"Vzz_1e21_V_per_m2": 2.77, "asymmetry": 0.04, "isotope": "2H", "quadrupole_coupling_size_MHz": 0.192, "highest_NQR_line_MHz": 0.145}, "Cd": {"Vzz_1e21_V_per_m2": 2.09, "asymmetry": 0.77}, "C1": {"Vzz_1e21_V_per_m2": 4.19, "asymmetry": 0.49}, "C2": {"Vzz_1e21_V_per_m2": 0.99, "asymmetry": 0.33}, "C3": {"Vzz_1e21_V_per_m2": 4.24, "asymmetry": 0.55}, "C4": {"Vzz_1e21_V_per_m2": 1.11, "asymmetry": 0.27}, "C5": {"Vzz_1e21_V_per_m2": 4.17, "asymmetry": 0.51}, "C6": {"Vzz_1e21_V_per_m2": 1.04, "asymmetry": 0.23}, "O1": {"Vzz_1e21_V_per_m2": -12.7, "asymmetry": 0.78, "isotope": "17O", "quadrupole_coupling_size_MHz": 7.86, "highest_NQR_line_MHz": 2.15}, "O2": {"Vzz_1e21_V_per_m2": -11.4, "asymmetry": 0.99, "isotope": "17O", "quadrupole_coupling_size_MHz": 7.06, "highest_NQR_line_MHz": 1.87}, "O3": {"Vzz_1e21_V_per_m2": -12.1, "asymmetry": 0.87, "isotope": "17O", "quadrupole_coupling_size_MHz": 7.5, "highest_NQR_line_MHz": 2.02}, "I1": {"Vzz_1e21_V_per_m2": 138, "asymmetry": 0.05, "Vzz_axis": "towards a neighbouring I", "isotope": "127I", "quadrupole_coupling_size_MHz": 2298, "highest_NQR_line_MHz": 689}, "I2": {"Vzz_1e21_V_per_m2": 143, "asymmetry": 0.02, "Vzz_axis": "towards a neighbouring I", "isotope": "127I", "quadrupole_coupling_size_MHz": 2383, "highest_NQR_line_MHz": 715}, "I3": {"Vzz_1e21_V_per_m2": 59.1, "asymmetry": 0.43, "Vzz_axis": "towards a neighbouring I", "isotope": "127I", "quadrupole_coupling_size_MHz": 983, "highest_NQR_line_MHz": 285}, "I4": {"Vzz_1e21_V_per_m2": 124, "asymmetry": 0.05, "Vzz_axis": "towards a neighbouring I", "isotope": "127I", "quadrupole_coupling_size_MHz": 2057, "highest_NQR_line_MHz": 617}, "I5": {"Vzz_1e21_V_per_m2": 122, "asymmetry": 0.06, "Vzz_axis": "towards a neighbouring I", "isotope": "127I", "quadrupole_coupling_size_MHz": 2031, "highest_NQR_line_MHz": 609}, "I6": {"Vzz_1e21_V_per_m2": 63.6, "asymmetry": 0.41, "Vzz_axis": "towards a neighbouring I", "isotope": "127I", "quadrupole_coupling_size_MHz": 1059, "highest_NQR_line_MHz": 308}}}, "structure": {"cell": {"a": 7.461, "b": 11.9, "c": 12.228, "alpha": 65.61, "beta": 82.36, "gamma": 72.14}, "sites": [["N", "2i", 0.0352, 0.7233, 0.2661], ["N", "2i", 0.1402, 0.8271, 0.8166], ["N", "2i", 0.4995, 0.1073, 0.0504], ["H", "2i", 0.0588, 0.637, 0.3359], ["H", "2i", 0.057, 0.6161, 0.8713], ["H", "2i", -0.0323, 0.3954, 0.9778], ["H", "2i", 0.1365, 0.7409, 0.2013], ["H", "2i", 0.1685, 0.3284, 0.0701], ["H", "2i", 0.1582, 0.9157, 0.7912], ["H", "2i", 0.2296, 0.3086, 0.5758], ["H", "2i", 0.2197, 0.7685, 0.777], ["H", "2i", 0.2211, 0.1632, 0.572], ["H", "2i", 0.2863, 0.2638, 0.8722], ["H", "2i", 0.3919, 0.1593, 0.6602], ["H", "2i", 0.3593, 0.1145, 0.0612], ["H", "2i", 0.4302, 0.3691, 0.8355], ["H", "2i", 0.409, 0.957, 0.8827], ["H", "2i", 0.4774, 0.26, 0.7666], ["Cd", "1a", 0, 0, 0], ["C", "2i", 0.0067, 0.7934, 0.8953], ["C", "2i", 0.0189, 0.3367, 0.0697], ["C", "2i", 0.1151, 0.1827, 0.7333], ["C", "2i", 0.2472, 0.2068, 0.6294], ["C", "2i", 0.4344, 0.8225, 0.0527], ["C", "2i", 0.4292, 0.2722, 0.8504], ["O", "2i", 0.0964, 0.1331, 0.0568], ["O", "2i", 0.1488, 0.0725, 0.8182], ["O", "2i", 0.2612, 0.8324, 0.0705], ["I", "1e", 0.5, 0.5, 0], ["I", "1h", 0.5, 0.5, 0.5], ["I", "2i", 0.1357, 0.5827, 0.6091], ["I", "2i", 0.2188, 0.8728, 0.4559], ["I", "2i", 0.3108, 0.1049, 0.3486], ["I", "2i", 0.3768, 0.3958, 0.2501]], "relaxed_in": "r²SCAN+rVV10", "starting_structure": "a measured one from the Crystallography Open Database"}, "ground_state": {"method": "r²SCAN+rVV10", "program": "dft", "energy_above_hull_meV_per_atom": 126, "magnetic_order": "none"}, "notes_on_the_results": {"notes": ["By Löwdin's projections, I1's p orbital along the axis of Vzz holds 1.10 electrons, and the two across it 1.97 each on average; I2's p orbital along the axis of Vzz holds 1.08 electrons, and the two across it 1.97 each on average; I4's p orbital along the axis of Vzz holds 1.16 electrons, and the two across it 1.98 each on average. These counts move charge from anions to cations, so they compare only between sites with like neighbours, and to about 0.03 electron. In our tests such counts followed large changes of a gradient, but not always those of about 10%.", "Where the asymmetry is near 1, Vzz's sign and axis say little.", "The remaining notes are on the crystal's structure and ground state.", "The ground state's band edges weren't searched for again with spin–orbit coupling, so its gap with that may be too wide.", "In our tests on crystals of molecules, so narrow a gap in r²SCAN+rVV10 was typically 25 to 40% narrower than HSE06's, which may itself be too narrow."]}, "run_times": {"this_property": ["r²SCAN+rVV10 single point with electric field gradients (65 atoms, 48 k-points): 25 s on 16 vCPUs (AMD EPYC).", "r²SCAN+rVV10 single point (65 atoms, 48 k-points): 38 s on 16 vCPUs (AMD EPYC).", "Together these used 17 vCPU-minutes."]}}